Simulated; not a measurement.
{"series": "Wet etching by H₂O₂, as an oxidant, with 3 further water molecules: M(OH)₂(H₂O)–AsH₂", "what_changes": "the element M", "about": "These values are gathered from the members' own records, and the series may have further members that aren't given here. A pair of members is compared in the methods that have both. The methods disagree on it if two put it in opposite orders, each by more than any stated margin, and it's otherwise too close to tell if one is within that margin. Signs are counted likewise. A percentage is null where the mean size is within the margin. Agreement between methods doesn't show that they're right.", "quantities": [{"quantity": "the free-energy barrier at 25 °C, in kJ/mol, as the largest rise from the separate reactants, their complex or an intermediate", "methods_and_checks": ["Each cluster is a free molecule, whose name gives the bond that breaks after a dash, or as atoms 1 and 2 of its SMILES, and one step's rate isn't a film's etch rate. The functionals' values are def2-TZVPD single points by PySCF 2.15.1, in SMD water unless another continuum is named, on B3LYP-D4's structures, which a learned potential proposed, and with B3LYP-D4's vibrations. Any CCSD(T) is Psi4 1.11's DLPNO, with MP2's correction to the basis limit and ωB97M-V's solvation. The separate reactants are the cluster alone, and the etchant with its waters, each at 1 mol/L but for water, which is pure. Every method's barrier is along the path whose top is the lowest found by ωB97M-V, though it may start from a minimum beside that path, and every method's highest free energy is on that same path, which needn't be the lowest by the other methods. These calculations missed their check against measurements. ωB97M-V's barriers are 13 kJ/mol (17%) off on average for molecules in water, and order 49 of 53 clearly different pairs rightly, but its differences are about as far off as the measured ones are large. Against films' etch rates it's 27 kJ/mol (30%) off for Si, Ge and their compounds, and 44 (54%) too low for metals' oxides. It orders only 24 of 35 clear pairs of films rightly, and wrongly makes nitride faster than silica in dilute HF, and Ge slower than Si in H₂O₂.", "A metal starts with at most four neighbours here, fewer than it has in many solids, and so may react far more easily than its film. Its levels include its uptake of water, which is taken to be fast, so they aren't like for like with a nonmetal's. It can take up only the case's own few waters, which it shares with any second metal, so it may still have too few.", "In our oxidations by peroxides, ωB97M-V is on average 14 kJ/mol (about 12% of the barrier) above CCSD(T) at 100 highest saddles whose O–O is over 1.7 Å, by up to 49, but on average level with it at 292 shorter ones. So a barrier with a long O–O is probably too high, and its choice between two mechanisms with unlike O–O lengths is unreliable.", "The products' complex is the lowest oxidised form that was found, which may lie further steps beyond the last saddle."], "members": [{"member": "Al(OH)₂(H₂O)–AsH₂", "note": "Oxidation in several steps.", "ωB97M-V": 56.3, "PBE0-D3(BJ)": 49.5, "r²SCAN-D4": 21.9, "LC-ωPBE-D3(BJ)": 75.3, "ωB97M-V in C-PCM": 61.8}, {"member": "Ga(OH)₂(H₂O)–AsH₂", "note": "Oxidation in several steps. Its record lists a doubt.", "ωB97M-V": 120.6, "PBE0-D3(BJ)": 102.6, "r²SCAN-D4": 63.1, "LC-ωPBE-D3(BJ)": 143.9, "CCSD(T)": 107.8, "ωB97M-V in C-PCM": 132.0}, {"member": "In(OH)₂(H₂O)–AsH₂", "note": "Oxidation in several steps.", "ωB97M-V": 116.3, "PBE0-D3(BJ)": 105.2, "r²SCAN-D4": 70.4, "LC-ωPBE-D3(BJ)": 135.7, "CCSD(T)": 91.4, "ωB97M-V in C-PCM": 124.3}], "agreement": {"margin": 4.0, "all methods": {"on_each_member's_sign": {"agree": 3, "disagree": 0}, "on_each_pair's_order": {"agree": 2, "disagree": 1}}, "PBE0-D3(BJ) against ωB97M-V": {"on_each_member's_sign": {"agree": 3, "disagree": 0}, "on_each_pair's_order": {"agree": 2, "disagree": 0, "too_close_to_tell": 1}, "mean_difference": -12.0, "mean_absolute_difference_as_percent_of_the_mean_size": 12.2, "mean_absolute_difference_in_changes_between_members_as_percent_of_their_mean_size": 17.4}, "r²SCAN-D4 against ωB97M-V": {"on_each_member's_sign": {"agree": 3, "disagree": 0}, "on_each_pair's_order": {"agree": 2, "disagree": 1}, "mean_difference": -45.9, "mean_absolute_difference_as_percent_of_the_mean_size": 47.0, "mean_absolute_difference_in_changes_between_members_as_percent_of_their_mean_size": 35.9}, "LC-ωPBE-D3(BJ) against ωB97M-V": {"on_each_member's_sign": {"agree": 3, "disagree": 0}, "on_each_pair's_order": {"agree": 3, "disagree": 0}, "mean_difference": 20.6, "mean_absolute_difference_as_percent_of_the_mean_size": 21.0, "mean_absolute_difference_in_changes_between_members_as_percent_of_their_mean_size": 6.7}, "ωB97M-V in C-PCM against ωB97M-V": {"on_each_member's_sign": {"agree": 3, "disagree": 0}, "on_each_pair's_order": {"agree": 3, "disagree": 0}, "mean_difference": 8.3, "mean_absolute_difference_as_percent_of_the_mean_size": 8.5, "mean_absolute_difference_in_changes_between_members_as_percent_of_their_mean_size": 9.2}, "CCSD(T) against ωB97M-V": {"on_each_member's_sign": {"agree": 2, "disagree": 0}, "on_each_pair's_order": {"agree": 1, "disagree": 0}, "mean_difference": -18.8, "mean_absolute_difference_as_percent_of_the_mean_size": 15.9, "mean_absolute_difference_in_changes_between_members_as_percent_of_their_mean_size": 281.4}}}, {"quantity": "the path's highest free energy above the separate reactants at 25 °C, in kJ/mol", "methods_and_checks": ["Each cluster is a free molecule, whose name gives the bond that breaks after a dash, or as atoms 1 and 2 of its SMILES, and one step's rate isn't a film's etch rate. The functionals' values are def2-TZVPD single points by PySCF 2.15.1, in SMD water unless another continuum is named, on B3LYP-D4's structures, which a learned potential proposed, and with B3LYP-D4's vibrations. Any CCSD(T) is Psi4 1.11's DLPNO, with MP2's correction to the basis limit and ωB97M-V's solvation. The separate reactants are the cluster alone, and the etchant with its waters, each at 1 mol/L but for water, which is pure. Every method's barrier is along the path whose top is the lowest found by ωB97M-V, though it may start from a minimum beside that path, and every method's highest free energy is on that same path, which needn't be the lowest by the other methods. These calculations missed their check against measurements. ωB97M-V's barriers are 13 kJ/mol (17%) off on average for molecules in water, and order 49 of 53 clearly different pairs rightly, but its differences are about as far off as the measured ones are large. Against films' etch rates it's 27 kJ/mol (30%) off for Si, Ge and their compounds, and 44 (54%) too low for metals' oxides. It orders only 24 of 35 clear pairs of films rightly, and wrongly makes nitride faster than silica in dilute HF, and Ge slower than Si in H₂O₂.", "A metal starts with at most four neighbours here, fewer than it has in many solids, and so may react far more easily than its film. Its levels include its uptake of water, which is taken to be fast, so they aren't like for like with a nonmetal's. It can take up only the case's own few waters, which it shares with any second metal, so it may still have too few.", "In our oxidations by peroxides, ωB97M-V is on average 14 kJ/mol (about 12% of the barrier) above CCSD(T) at 100 highest saddles whose O–O is over 1.7 Å, by up to 49, but on average level with it at 292 shorter ones. So a barrier with a long O–O is probably too high, and its choice between two mechanisms with unlike O–O lengths is unreliable.", "The products' complex is the lowest oxidised form that was found, which may lie further steps beyond the last saddle."], "members": [{"member": "Al(OH)₂(H₂O)–AsH₂", "ωB97M-V": 51.7, "PBE0-D3(BJ)": 34.2, "r²SCAN-D4": 3.2, "LC-ωPBE-D3(BJ)": 69.9, "ωB97M-V in C-PCM": 44.9}, {"member": "Ga(OH)₂(H₂O)–AsH₂", "ωB97M-V": 118.8, "PBE0-D3(BJ)": 90.2, "r²SCAN-D4": 47.1, "LC-ωPBE-D3(BJ)": 140.7, "CCSD(T)": 107.8, "ωB97M-V in C-PCM": 120.3}, {"member": "In(OH)₂(H₂O)–AsH₂", "ωB97M-V": 107.7, "PBE0-D3(BJ)": 84.9, "r²SCAN-D4": 47.1, "LC-ωPBE-D3(BJ)": 125.0, "CCSD(T)": 89.4, "ωB97M-V in C-PCM": 101.9}], "agreement": {"margin": 4.0, "all methods": {"on_each_member's_sign": {"agree": 2, "disagree": 0, "too_close_to_tell": 1}, "on_each_pair's_order": {"agree": 2, "disagree": 0, "too_close_to_tell": 1}}, "PBE0-D3(BJ) against ωB97M-V": {"on_each_member's_sign": {"agree": 3, "disagree": 0}, "on_each_pair's_order": {"agree": 3, "disagree": 0}, "mean_difference": -23.0, "mean_absolute_difference_as_percent_of_the_mean_size": 24.8, "mean_absolute_difference_in_changes_between_members_as_percent_of_their_mean_size": 16.5}, "r²SCAN-D4 against ωB97M-V": {"on_each_member's_sign": {"agree": 2, "disagree": 0, "too_close_to_tell": 1}, "on_each_pair's_order": {"agree": 2, "disagree": 0, "too_close_to_tell": 1}, "mean_difference": -60.3, "mean_absolute_difference_as_percent_of_the_mean_size": 65.0, "mean_absolute_difference_in_changes_between_members_as_percent_of_their_mean_size": 34.6}, "LC-ωPBE-D3(BJ) against ωB97M-V": {"on_each_member's_sign": {"agree": 3, "disagree": 0}, "on_each_pair's_order": {"agree": 3, "disagree": 0}, "mean_difference": 19.1, "mean_absolute_difference_as_percent_of_the_mean_size": 20.6, "mean_absolute_difference_in_changes_between_members_as_percent_of_their_mean_size": 6.9}, "ωB97M-V in C-PCM against ωB97M-V": {"on_each_member's_sign": {"agree": 3, "disagree": 0}, "on_each_pair's_order": {"agree": 3, "disagree": 0}, "mean_difference": -3.7, "mean_absolute_difference_as_percent_of_the_mean_size": 5.1, "mean_absolute_difference_in_changes_between_members_as_percent_of_their_mean_size": 12.4}, "CCSD(T) against ωB97M-V": {"on_each_member's_sign": {"agree": 2, "disagree": 0}, "on_each_pair's_order": {"agree": 1, "disagree": 0}, "mean_difference": -14.6, "mean_absolute_difference_as_percent_of_the_mean_size": 12.9, "mean_absolute_difference_in_changes_between_members_as_percent_of_their_mean_size": 65.8}}}, {"quantity": "the free energy of the whole reaction with the neutral reagent, between separate molecules with no explicit water at 25 °C, in kJ/mol", "methods_and_checks": ["Each cluster is a free molecule, whose name gives the bond that breaks after a dash, or as atoms 1 and 2 of its SMILES, and one step's rate isn't a film's etch rate. The functionals' values are def2-TZVPD single points by PySCF 2.15.1, in SMD water unless another continuum is named, on B3LYP-D4's structures, which a learned potential proposed, and with B3LYP-D4's vibrations. Any CCSD(T) is Psi4 1.11's DLPNO, with MP2's correction to the basis limit and ωB97M-V's solvation. The separate reactants are the cluster alone, and the etchant with its waters, each at 1 mol/L but for water, which is pure.", "Against eight measured equilibria, ωB97M-V's net reactions are 28 kJ/mol (109%) too favourable for the four in which HF replaces a borate's OH, and 6 (47%) off on average for the rest."], "members": [{"member": "Al(OH)₂(H₂O)–AsH₂", "note": "The form of [OH][Al]([OH])(<-[OH2])[O][AsH2] that is used has OH(Al) and OH(Al)(As) in place of the named form's O(Al)(As) and OH₂(Al), since none was found that is clearly lower by ωB97M-V.", "ωB97M-V": -395.7, "PBE0-D3(BJ)": -373.9, "r²SCAN-D4": -382.8, "LC-ωPBE-D3(BJ)": -386.6, "CCSD(T)": -399.8, "ωB97M-V in C-PCM": -376.6}, {"member": "Ga(OH)₂(H₂O)–AsH₂", "note": "The form of [OH][Ga]([OH])(<-[OH2])[O][AsH2] that is used has OH(As)(Ga) and OH(Ga) in place of the named form's O(As)(Ga) and OH₂(Ga), since none was found that is clearly lower by ωB97M-V.", "ωB97M-V": -310.3, "PBE0-D3(BJ)": -292.1, "r²SCAN-D4": -298.9, "LC-ωPBE-D3(BJ)": -309.0, "CCSD(T)": -316.4, "ωB97M-V in C-PCM": -293.4}, {"member": "In(OH)₂(H₂O)–AsH₂", "note": "The form of [OH][In]([OH])(<-[OH2])[O][AsH2] that is used has OH(As)(In) and OH(In) in place of the named form's O(As)(In) and OH₂(In), since none was found that is clearly lower by ωB97M-V.", "ωB97M-V": -264.9, "PBE0-D3(BJ)": -246.2, "r²SCAN-D4": -252.5, "LC-ωPBE-D3(BJ)": -268.7, "CCSD(T)": -273.3, "ωB97M-V in C-PCM": -247.3}], "agreement": {"margin": 4.0, "all methods": {"on_each_member's_sign": {"agree": 3, "disagree": 0}, "on_each_pair's_order": {"agree": 3, "disagree": 0}}, "PBE0-D3(BJ) against ωB97M-V": {"on_each_member's_sign": {"agree": 3, "disagree": 0}, "on_each_pair's_order": {"agree": 3, "disagree": 0}, "mean_difference": 19.6, "mean_absolute_difference_as_percent_of_the_mean_size": 6.0, "mean_absolute_difference_in_changes_between_members_as_percent_of_their_mean_size": 2.8}, "r²SCAN-D4 against ωB97M-V": {"on_each_member's_sign": {"agree": 3, "disagree": 0}, "on_each_pair's_order": {"agree": 3, "disagree": 0}, "mean_difference": 12.2, "mean_absolute_difference_as_percent_of_the_mean_size": 3.8, "mean_absolute_difference_in_changes_between_members_as_percent_of_their_mean_size": 1.1}, "LC-ωPBE-D3(BJ) against ωB97M-V": {"on_each_member's_sign": {"agree": 3, "disagree": 0}, "on_each_pair's_order": {"agree": 3, "disagree": 0}, "mean_difference": 2.2, "mean_absolute_difference_as_percent_of_the_mean_size": 1.5, "mean_absolute_difference_in_changes_between_members_as_percent_of_their_mean_size": 9.9}, "CCSD(T) against ωB97M-V": {"on_each_member's_sign": {"agree": 3, "disagree": 0}, "on_each_pair's_order": {"agree": 3, "disagree": 0}, "mean_difference": -6.2, "mean_absolute_difference_as_percent_of_the_mean_size": 1.9, "mean_absolute_difference_in_changes_between_members_as_percent_of_their_mean_size": 3.3}, "ωB97M-V in C-PCM against ωB97M-V": {"on_each_member's_sign": {"agree": 3, "disagree": 0}, "on_each_pair's_order": {"agree": 3, "disagree": 0}, "mean_difference": 17.9, "mean_absolute_difference_as_percent_of_the_mean_size": 5.5, "mean_absolute_difference_in_changes_between_members_as_percent_of_their_mean_size": 1.7}}}]}